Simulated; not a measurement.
{"formula": "MnCrAsO6", "space_group": "P4_2nm", "property": "electric field gradients and quadrupole couplings", "method": {"name": "r²SCAN+U (U = 1.7 eV on Mn and 1 eV on Cr)", "program": "dft", "known_error": "In our tests on 74 crystals, none a known magnet or with a U, 83 quadrupole couplings lay typically 10% from the measured ones, but small ones can be far off, and in four salts with nearly degenerate d orbitals Fe's Mössbauer splittings were mostly 1.6 to 3 times too large."}, "notes": ["The gradients are for atoms at rest. Vzz is the tensor's principal value of largest size. A coupling is the size of eQVzz/h, for the isotope's tabulated quadrupole moment Q (Stone, IAEA, INDC(NDS)-0833, 2021). A site's number counts its element's sites in the structure's order.", "The gradients are those of the magnetic state, whose order, uneven filling of the orbitals or slight distortion can give a site a gradient or an asymmetry that the structure's symmetry forbids. Where it makes a site's atoms differ, the largest is given. An NQR line leaves out the hyperfine field of that order, which would split it.", "The remaining notes are on the crystal's structure and ground state.", "In our tests on oxides, the gap in r²SCAN with a U missed measured ones by 0.5 eV on average, and was about as often too wide as too narrow.", "r²SCAN+U can choose the wrong magnetic order, or give one to a crystal that really has none."], "caution": "Some of these results are doubtful; see the notes after them.", "structure": {"cell": {"a": 4.422, "c": 8.652}, "sites": [["Mn", "2a", 0, 0, 0], ["Cr", "2a", 0, 0, 0.3294], ["As", "2a", 0, 0, 0.6639], ["O", "4c", 0.1861, 0.1861, 0.8267], ["O", "4c", 0.1942, 0.1942, 0.5061], ["O", "4c", 0.2041, 0.2041, 0.1601]], "relaxed_in": "r²SCAN+U (U = 1.7 eV on Mn and 1 eV on Cr)", "starting_structure": "a calculated one from the Alexandria database"}, "values": {"sites": {"Mn": {"Vzz_1e21_V_per_m2": -0.82, "asymmetry": 0.87, "isotope": "55Mn", "quadrupole_coupling_size_MHz": 6.51, "highest_NQR_line_MHz": 1.76}, "Cr": {"Vzz_1e21_V_per_m2": 0.67, "asymmetry": 0.64, "isotope": "53Cr", "quadrupole_coupling_size_MHz": 2.43, "highest_NQR_line_MHz": 1.29}, "As": {"Vzz_1e21_V_per_m2": 2.87, "asymmetry": 0.92, "Vzz_axis": "at right angles to c (towards a neighbouring O)", "isotope": "75As", "quadrupole_coupling_size_MHz": 21.6, "highest_NQR_line_MHz": 12.2}, "O1": {"Vzz_1e21_V_per_m2": -12.1, "asymmetry": 0.61, "isotope": "17O", "quadrupole_coupling_size_MHz": 7.5, "highest_NQR_line_MHz": 2.12}, "O2": {"Vzz_1e21_V_per_m2": -13.0, "asymmetry": 0.8, "isotope": "17O", "quadrupole_coupling_size_MHz": 8.05, "highest_NQR_line_MHz": 2.2}, "O3": {"Vzz_1e21_V_per_m2": -12.2, "asymmetry": 0.88, "isotope": "17O", "quadrupole_coupling_size_MHz": 7.54, "highest_NQR_line_MHz": 2.03}}}, "ground_state": {"method": "r²SCAN+U", "program": "dft", "energy_above_hull_meV_per_atom": 1, "magnetic_order": "ferrimagnetic"}, "notes_on_the_results": {"notes": ["By Löwdin's projections, As's p orbital along the axis of Vzz holds 0.66 electrons, and the two across it 0.66 each on average. These counts move charge from anions to cations, so they compare only between sites with like neighbours, and to about 0.03 electron. In our tests an imbalance of under 0.2 electron followed the gradient poorly.", "Where the asymmetry is near 1, Vzz's sign and axis say little."]}, "run_times": {"this_property": ["r²SCAN+U single point with electric field gradients (18 atoms, 294 k-points, spin-polarised): 24 s on 16 vCPUs (AMD EPYC).", "r²SCAN+U single point (18 atoms, 294 k-points, spin-polarised): 28 s on 16 vCPUs (AMD EPYC).", "Together these used 14 vCPU-minutes."]}}